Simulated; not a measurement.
{"material": "amorphous Si₈₇Y₈B₅ oxide", "family": "silicate glasses and oxynitrides", "design": {"base": "Si", "second": "Y", "second_percent": 8, "third": "B", "third_percent": 5, "fourth": null, "fourth_percent": 0, "nitrogen": 0}, "nominal_atomic_percent": {"B": 1.7, "O": 65.93, "Si": 29.64, "Y": 2.73}, "method": "One cell of this glass, which learned potentials quenched from the melt and DFT then relaxed. One cell's values scatter about the glass's. Springs kept the hot anions from pairing. So fast a quench leaves more disorder than a real glass has, and the composition may really crystallise or unmix. VASP then calculated the cells in r²SCAN+rVV10 at one k-point, without spin. A cell counts as relaxed if no force is over 0.15 eV/Å. A learned potential proposes how the ions follow a strain or a field, and directions in which it slides are pinned. That can leave one cell's modulus a fifth too high. The moduli are Voigt's averages, an upper bound. Neighbours are counted within 1.32 times the cation's usual distance to its three nearest anions, and their means are over the cations. The mean bond length averages each kind of bond's median. The formation energy is from the elements' crystals and molecules, whose runs had their own cutoff and k-meshes, with no correction. The electrons' responses are plain r²SCAN's. The spectrum is of independent electrons on a finer mesh, with the empty bands raised by HSE06's shift. Tauc's line is fitted where α is 30,000 to 200,000 per cm, and no gap is given where it ends well below the cells' lowest transitions. The index is at 633 nm, from ε∞ in a finite field, with that spectrum's dispersion.", "check_against_measurements": {"summary": "Against measurements on dense films and bulk glasses of oxides and oxynitrides, this method's mean error, and its root-mean-square error in a change, were: density 1% low and 5% (45 cases); Young's modulus 18% low and 21% (29 cases); index 1% high and 3% (34 cases); dielectric constant κ 3% low and 37% (76 cases); Tauc gap 13% low and 23% (31 cases, and 1 with no value). Over amorphous materials of all sorts, they were 1% high and 2% for 50 bond lengths, and 1% high and 13% for 53 coordination numbers. No formation energy or thermal conductivity was compared.", "properties": {"density": {"bar": "met", "least_change_taken_as_resolved": "12%"}, "Young's modulus": {"bar": "missed, with an error in a change of 21% (23% among films), against a bar of 11% and 64% for predicting no change", "least_change_taken_as_resolved": "26%"}, "refractive index": {"bar": "missed, with an error in a change of 4.1% among films, against a bar of 3.5% and 19% for predicting no change", "least_change_taken_as_resolved": "7%"}, "dielectric constant κ": {"bar": "missed, with an error in a change of 37% (45% among films), against a bar of 15% and 90% for predicting no change", "least_change_taken_as_resolved": "57%"}, "Tauc gap": {"bar": "missed, with an error in a change of 23%, against a bar of 9% and 39% for predicting no change", "least_change_taken_as_resolved": "26%"}, "mean bond length": {"bar": "missed, with an error in a change of 2.7% among films, against a bar of 2% and 22% for predicting no change", "least_change_taken_as_resolved": "4%"}, "mean coordination number": {"bar": "missed, with an error in a change of 13% (15% among films), against a bar of 10% and 69% for predicting no change", "least_change_taken_as_resolved": "17%"}}}, "atoms_in_the_cell": {"B": 2, "O": 66, "Si": 30, "Y": 2}, "density_g_per_cm3": 2.437, "youngs_modulus_gpa": 68.791, "mean_coordination": 4.029, "mean_bond_length_angstrom": 1.649, "formation_energy_ev_per_atom": -2.976, "static_dielectric_constant": 4.308, "refractive_index": 1.507, "tauc_gap_ev": 7.406, "bulk_modulus_gpa": 38.845, "shear_modulus_gpa": 28.548, "electronic_dielectric_constant": 2.244, "hse06_gap_between_levels_at_gamma_ev": 6.143, "failures": [], "structure_from_the_learned_potential": {"cubic_cell_side_angstrom": 11.277, "positions_angstrom": {"B": [[1.98, 8.845, 3.713], [2.396, 0.796, 0.338]], "O": [[6.776, 7.453, 0.983], [3.904, 2.146, 8.725], [9.546, 4.379, 8.137], [4.239, 4.089, 3.345], [6.341, 8.799, 3.191], [5.093, 9.485, 1.061], [5.166, 10.162, 5.103], [2.606, 4.596, 1.074], [1.351, 0.345, 1.019], [4.609, 6.153, 1.686], [9.833, 3.666, 1.588], [6.83, 5.89, 3.153], [2.735, 4.191, 9.788], [9.806, 6.592, 6.615], [8.216, 2.09, 8.569], [2.112, 6.528, 10.546], [1.756, 8.586, 8.89], [7.144, 11.265, 3.531], [5.069, 7.757, 5.983], [0.177, 8.182, 11.0], [9.006, 8.669, 10.281], [9.506, 10.075, 3.279], [3.162, 9.34, 6.76], [4.799, 9.73, 9.785], [2.786, 3.516, 5.455], [3.098, 5.975, 5.929], [0.502, 2.426, 6.067], [10.268, 2.125, 3.848], [6.256, 0.696, 9.816], [9.68, 6.262, 0.38], [3.607, 0.129, 0.211], [7.697, 10.012, 1.307], [0.798, 10.36, 7.147], [1.354, 7.858, 2.94], [7.176, 9.83, 8.679], [2.925, 1.179, 6.429], [10.308, 6.704, 9.158], [10.349, 9.164, 5.686], [0.271, 6.169, 4.751], [9.049, 2.659, 6.147], [10.165, 0.392, 5.879], [5.059, 0.03, 7.66], [2.736, 8.935, 0.015], [5.147, 5.041, 5.389], [4.85, 3.085, 11.037], [7.173, 4.123, 7.076], [5.234, 5.914, 7.832], [2.675, 11.094, 8.662], [7.515, 2.505, 11.065], [9.184, 0.978, 1.921], [1.385, 9.998, 3.898], [2.51, 5.591, 3.484], [9.341, 7.479, 4.114], [7.801, 9.424, 5.219], [6.655, 4.778, 0.796], [1.792, 1.524, 3.986], [2.38, 2.017, 10.983], [9.688, 10.096, 8.089], [7.814, 6.334, 8.325], [9.167, 4.92, 4.695], [3.219, 8.513, 4.243], [0.343, 4.597, 11.097], [6.507, 4.373, 9.534], [8.737, 0.096, 10.172], [7.751, 2.842, 3.113], [0.173, 5.632, 2.209]], "Si": [[4.1, 8.987, 5.505], [5.814, 10.67, 8.951], [10.576, 5.011, 1.004], [2.097, 9.794, 7.88], [3.507, 2.805, 10.144], [6.634, 5.233, 8.213], [9.195, 2.532, 2.597], [8.533, 3.272, 7.536], [6.549, 9.943, 4.318], [6.266, 6.071, 1.702], [4.621, 6.268, 6.377], [1.019, 6.358, 3.354], [4.03, 9.891, 11.214], [1.912, 4.982, 10.921], [8.671, 9.956, 9.333], [10.352, 1.958, 5.494], [3.637, 0.838, 7.826], [9.94, 6.245, 5.029], [3.535, 4.746, 4.799], [6.488, 8.923, 1.585], [9.234, 9.018, 4.551], [6.358, 3.665, 10.975], [2.013, 2.107, 5.431], [7.725, 1.352, 9.94], [10.545, 10.348, 6.748], [3.572, 5.065, 2.241], [9.398, 6.011, 8.041], [1.694, 8.073, 10.43], [8.347, 10.957, 2.461], [10.067, 7.455, 10.575]], "Y": [[0.472, 0.297, 2.901], [7.149, 4.329, 4.475]]}}, "structure_relaxed_by_dft": {"cubic_cell_side_angstrom": 11.264, "positions_angstrom": {"B": [[1.971, 8.841, 3.709], [2.393, 0.798, 0.334]], "O": [[6.796, 7.44, 0.984], [3.926, 2.151, 8.705], [9.528, 4.374, 8.139], [4.24, 4.083, 3.334], [6.338, 8.79, 3.187], [5.101, 9.472, 1.054], [5.162, 10.164, 5.097], [2.616, 4.599, 1.06], [1.34, 0.354, 1.015], [4.618, 6.159, 1.688], [9.833, 3.657, 1.581], [6.827, 5.896, 3.174], [2.749, 4.193, 9.761], [9.78, 6.576, 6.599], [8.186, 2.083, 8.561], [2.106, 6.525, 10.525], [1.745, 8.593, 8.886], [7.146, 11.252, 3.532], [5.061, 7.757, 5.976], [0.173, 8.178, 11.003], [8.991, 8.66, 10.277], [9.495, 10.057, 3.28], [3.155, 9.329, 6.752], [4.78, 9.711, 9.767], [2.775, 3.515, 5.435], [3.084, 5.978, 5.922], [0.499, 2.418, 6.067], [10.243, 2.133, 3.847], [6.244, 0.683, 9.817], [9.665, 6.251, 0.383], [3.601, 0.124, 0.216], [7.7, 10.0, 1.299], [0.8, 10.371, 7.138], [1.347, 7.851, 2.935], [7.168, 9.812, 8.675], [2.93, 1.179, 6.411], [10.301, 6.702, 9.15], [10.345, 9.142, 5.684], [0.274, 6.149, 4.746], [9.035, 2.652, 6.15], [10.149, 0.384, 5.861], [5.064, 0.027, 7.642], [2.734, 8.917, 0.028], [5.138, 5.049, 5.378], [4.847, 3.078, 11.041], [7.153, 4.124, 7.079], [5.215, 5.911, 7.83], [2.682, 11.093, 8.651], [7.51, 2.497, 11.068], [9.179, 0.978, 1.917], [1.354, 9.984, 3.912], [2.52, 5.595, 3.475], [9.342, 7.461, 4.096], [7.795, 9.398, 5.218], [6.658, 4.766, 0.821], [1.774, 1.52, 3.977], [2.383, 2.016, 10.952], [9.678, 10.083, 8.078], [7.802, 6.334, 8.322], [9.156, 4.893, 4.679], [3.221, 8.523, 4.225], [0.349, 4.586, 11.074], [6.493, 4.376, 9.543], [8.732, 0.095, 10.169], [7.727, 2.842, 3.09], [0.19, 5.621, 2.195]], "Si": [[4.096, 8.989, 5.495], [5.805, 10.649, 8.942], [10.57, 5.002, 0.995], [2.093, 9.794, 7.871], [3.518, 2.806, 10.124], [6.617, 5.236, 8.221], [9.179, 2.534, 2.589], [8.512, 3.268, 7.536], [6.547, 9.932, 4.318], [6.276, 6.068, 1.714], [4.606, 6.27, 6.374], [1.02, 6.348, 3.348], [4.028, 9.874, 11.206], [1.917, 4.978, 10.893], [8.664, 9.944, 9.326], [10.334, 1.953, 5.489], [3.646, 0.842, 7.808], [9.927, 6.223, 5.018], [3.528, 4.749, 4.788], [6.494, 8.909, 1.58], [9.23, 8.996, 4.548], [6.356, 3.661, 10.982], [2.006, 2.105, 5.424], [7.713, 1.345, 9.938], [10.534, 10.334, 6.739], [3.58, 5.065, 2.23], [9.387, 6.007, 8.036], [1.686, 8.07, 10.422], [8.344, 10.945, 2.457], [10.051, 7.448, 10.571]], "Y": [[0.459, 0.29, 2.892], [7.127, 4.311, 4.474]]}}, "run_times": ["melt and quench on the learned potential PET-MAD-S 1.6 (with VASP's single points, to correct its pressure), 6 runs (100 to 102 atoms): 3,310 to 10,684 s each on 4 vCPUs (AMD EPYC, Intel Xeon).", "r²SCAN+rVV10 relaxation in VASP, 6 runs (100 to 102 atoms): 381 to 1,146 s each on 16 vCPUs (AMD EPYC, Intel Xeon).", "r²SCAN response to a field in VASP, 4 runs (100 to 102 atoms): 1,002 to 2,044 s each on 16 vCPUs (AMD EPYC, Intel Xeon).", "r²SCAN+rVV10 force constants in VASP, 4 runs (100 to 102 atoms): 573 to 819 s each on 16 vCPUs (AMD EPYC).", "r²SCAN+rVV10 elastic constants in VASP, with no result: 1,396 s on 16 vCPUs (AMD EPYC).", "HSE06 levels in VASP, 4 runs (100 to 102 atoms): 144 to 745 s each on 16 vCPUs (AMD EPYC).", "r²SCAN optical spectrum in VASP, 4 runs (100 to 102 atoms): 519 to 783 s each on 16 vCPUs (AMD EPYC, Intel Xeon).", "r²SCAN+rVV10 elastic constants in VASP, 5 runs (100 to 102 atoms): 810 to 1,626 s each on 16 vCPUs (AMD EPYC, Intel Xeon).", "r²SCAN response to a field in VASP (again, by damped steps, as the Born charges had missed their sum rule) (100 atoms): 2,376 s on 16 vCPUs (AMD EPYC)."]}